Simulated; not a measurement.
{"formula": "Sb3O4Cl", "space_group": "P2/c", "property": "band gap", "method": {"name": "HSE06, without phonons or spin–orbit coupling, but for the values that name the coupling", "program": "dft", "known_error": "In our tests on 31 oxides and halides of Zn, Cd, Ga, In, Ge, Sn or Sb, HSE06's gap was nearly always narrower than the measured one, by 0.55 eV on average."}, "notes": ["HSE06's band edges were sought on its k-mesh, at points where the ground state's bands lie at or near their edges, and where its own levels pointed to a narrower gap. So a place that symmetry doesn't fix is usually taken from those bands, and is only rough.", "The change that spin–orbit coupling makes to the gap is from HSE06 made self-consistent with it.", "Coordinates of k are in the reciprocal axes of the conventional cell."], "structure": {"cell": {"a": 9.817, "b": 5.32, "c": 5.643, "beta": 95.22}, "sites": [["Sb", "2e", 0, 0.1796, 0.25], ["Sb", "4g", 0.2931, 0.2939, 0.6995], ["O", "4g", 0.1162, 0.0847, 0.6032], ["O", "4g", 0.2099, 0.4736, 0.9544], ["Cl", "2f", 0.5, 0.2979, 0.25]], "relaxed_in": "r²SCAN", "starting_structure": "a calculated one from the Materials Project"}, "values": {"band_gap_eV": 3.92, "gap_type": "indirect", "valence_top_at": "zone-boundary point k = (0.5, 0.5, 0)", "conduction_bottom_at": "near k = (0.16, 0, −0.15)", "least_direct_gap_eV": 4.11, "least_direct_gap_at": "zone-boundary point k = (0, 0.5, 0)", "band_gap_with_spin_orbit_eV": 3.88, "least_direct_gap_with_spin_orbit_eV": 4.07}, "ground_state": {"method": "r²SCAN", "program": "dft", "energy_above_hull_meV_per_atom": 4, "band_gap_eV": 3.22, "band_gap_with_spin_orbit_eV": 3.18, "magnetic_order": "none"}, "run_times": {"this_property": ["HSE06 single point with band energies, 2 runs (16 atoms, 18 k-points): 16 s (bands at 2 k-points) and 28 s (bands at 9 k-points) on 16 vCPUs (AMD EPYC).", "HSE06+SOC single point with band energies (16 atoms, 18 k-points, bands at 2 k-points): 54 s on 32 vCPUs (AMD EPYC).", "Together these used 41 vCPU-minutes."]}}